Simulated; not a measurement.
{"formula": "ZnS2O6·6H2O", "space_group": "P-1", "property": "spin–orbit splittings at the band edges", "method": {"name": "r²SCAN with spin–orbit coupling", "program": "dft", "known_error": "In our tests on 11 semiconductors with no atom heavier than tellurium, r²SCAN's split-off energies were typically 5% under the measured ones (in Carrier and Wei, arXiv:cond-mat/0403409), while its gaps are usually too narrow, and its spin splittings have had only one test against measurement (Sakano et al., arXiv:1205.3005)."}, "notes": ["The bands, and so the gap, were made self-consistent with spin–orbit coupling, with no atom moved.", "The crystal has an inversion, which with time reversal keeps every level twofold, so no band's spins are split.", "Coordinates of k are in the reciprocal axes of the conventional cell.", "The remaining notes are on the crystal's structure and ground state.", "In a crystal of molecules, the gap in r²SCAN+rVV10 was typically 35 to 45% narrower than by G₀W₀ in our tests."], "values": {"r²SCAN_gap_without_the_coupling_eV": 5.92, "r²SCAN_gap_with_the_coupling_eV": 5.92, "valence_top_at": "near k = (0.44, 0.46, −0.25)", "conduction_bottom_at": "near k = (0.02, 0.13, −0.25)", "valence_spin_splitting_meV": 0, "valence_spin_splitting_coefficient_α_eV_Å": 0, "conduction_spin_splitting_meV": 0, "conduction_spin_splitting_coefficient_α_eV_Å": 0}, "structure": {"cell": {"a": 6.299, "b": 6.761, "c": 6.663, "alpha": 101.69, "beta": 94.69, "gamma": 95.03}, "sites": [["Zn", "1a", 0, 0, 0], ["H", "2i", 0.075, 0.4121, 0.1732], ["H", "2i", 0.1919, 0.8467, 0.301], ["H", "2i", 0.1709, 0.6652, 0.8417], ["H", "2i", 0.193, 0.0797, 0.3963], ["H", "2i", 0.2977, 0.1402, 0.8044], ["H", "2i", 0.4017, 0.156, 0.0277], ["S", "2i", 0.5057, 0.5461, 0.3547], ["O", "2i", 0.0354, 0.6956, 0.8953], ["O", "2i", 0.123, 0.9679, 0.2899], ["O", "2i", 0.2919, 0.6023, 0.3065], ["O", "2i", 0.3031, 0.0695, 0.9183], ["O", "2i", 0.3248, 0.285, 0.6048], ["O", "2i", 0.4421, 0.6333, 0.7871]], "relaxed_in": "r²SCAN+rVV10", "starting_structure": "a calculated one from the Materials Project"}, "ground_state": {"method": "r²SCAN+rVV10", "program": "dft", "energy_above_hull_meV_per_atom": 34, "magnetic_order": "none"}, "notes_on_the_results": {"notes": ["Without the coupling, neither edge is a threefold level that lies clear of the other bands, so no split-off energy is given."]}, "run_times": {"this_property": ["r²SCAN single point (27 atoms, 36 k-points): 12 s on 4 vCPUs (AMD EPYC).", "r²SCAN single point (27 atoms, 144 k-points): 12 s on 16 vCPUs (AMD EPYC).", "r²SCAN single point with band energies, 3 runs (27 atoms, 36 k-points): from 6 s (bands at 45 k-points) to 12 s (bands at 151 k-points) on 16 vCPUs (AMD EPYC), summing to 28 s.", "r²SCAN+SOC single point with band energies (27 atoms, 36 k-points, with a search for the band edges over many further k-points): 15 s on 16 vCPUs (AMD EPYC).", "Together these used 15 vCPU-minutes."]}}